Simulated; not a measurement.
{"formula": "BaZrGe2O7", "space_group": "C2", "property": "Pockels effect", "method": {"name": "r²SCAN perturbation theory for χ⁽²⁾, the Raman tensors, the Born charges and the vibrations at Γ, in a clamped cell at 0 K and at low optical frequency", "program": "The DFT code, with our own scripts for combining those by Veithen, Gonze and Ghosez's formula", "known_error": "In our tests on ten bulk crystals with gaps over 1.5 eV in r²SCAN, a main entry was typically 16% from the measured one and 0.6 to 1.3 times it, but three or four times off against films of AlN and GaN, and other entries were rougher."}, "notes": ["r is in Voigt's notation, with x along a, y along b and z normal to both. Symmetry gives the entries that aren't listed, and all change sign in the inverted crystal.", "Each largest value is over all polarisations of the light and directions of the field. The field's sense, which isn't given, is the one that makes r positive, and its parts' signs follow that.", "A field E changes the refractive index n by −n³rE/2.", "The electrons' and the ions' parts are given for the six largest entries only.", "The remaining notes are on the crystal's structure and ground state.", "The gap in r²SCAN is typically 20 to 30% too narrow, by our tests."], "values": {"largest_r_pm_per_V": 3.09, "largest_n3r_pm_per_V": 20.1, "largest_n3r_over_the_permittivity_along_the_field_pm_per_V": 1.69, "of_the_largest_r": {"light_polarised": "at θ = 38° from z and φ = 104° from x", "field": "at θ = 44° from z and φ = 135° from x", "electrons_part_pm_per_V": 0.51, "ions_part_pm_per_V": 2.58, "clamped_permittivity_along_the_field": 16.3, "vibrations_that_give_most": [{"frequency_cm-1": 245, "part_pm_per_V": 0.74, "kinetic_energy": "55% on O, 34% on Zr and 11% on Ge"}, {"frequency_cm-1": 47, "part_pm_per_V": 0.69, "kinetic_energy": "53% on Ba, 27% on O and 14% on Zr"}]}, "of_the_largest_n3r_over_the_permittivity": {"light_polarised": "at θ = 27° from z and φ = 180° from x", "field": "along b", "refractive_index": 1.857, "r_pm_per_V": 2.74, "electrons_part_pm_per_V": 0.56, "ions_part_pm_per_V": 2.18, "clamped_permittivity_along_the_field": 10.4, "vibrations_that_give_most": [{"frequency_cm-1": 111, "part_pm_per_V": 0.88, "kinetic_energy": "40% on Ba, 34% on O and 16% on Ge"}, {"frequency_cm-1": 447, "part_pm_per_V": 0.53, "kinetic_energy": "77% on O and 23% on Ge"}]}, "r_pm_per_V": {"r43": -2.3, "r32": -2.29, "r41": 1.67, "r12": -1.01, "r52": 0.88, "r22": 0.38, "r61": 0.3, "r63": 0.28}, "electrons_parts_pm_per_V": {"r43": -0.32, "r32": -0.34, "r41": 0.37, "r12": 0.02, "r52": 0.37, "r22": 0.4}, "ions_parts_pm_per_V": {"r43": -1.98, "r32": -1.96, "r41": 1.3, "r12": -1.03, "r52": 0.52, "r22": -0.02}, "refractive_indices_for_light_polarised": {"at θ = 25° from z and φ = 180° from x": 1.856, "along b": 1.876, "at θ = 65° from z and φ = 0° from x": 1.912}}, "structure": {"cell": {"a": 7.39, "b": 8.972, "c": 4.878, "beta": 98.95}, "sites": [["Ba", "2a", 0, 0, 0], ["Zr", "2a", 0, 0.587, 0], ["Ge", "4c", 0.2139, 0.2656, 0.433], ["O", "2b", 0, 0.1872, 0.5], ["O", "4c", 0.1349, 0.7664, 0.2594], ["O", "4c", 0.1669, 0.4296, 0.2391], ["O", "4c", 0.2057, 0.628, 0.7733]], "relaxed_in": "r²SCAN", "starting_structure": "a calculated one from the Alexandria database"}, "ground_state": {"method": "r²SCAN", "program": "dft", "energy_above_hull_meV_per_atom": 49, "magnetic_order": "none"}, "notes_on_the_results": {"notes": ["The electrons' response keeps r²SCAN's own gap, which is about 4.5 eV on its k-mesh, though a mesh can miss the band edges. The cell is clamped, as above its acoustic resonances, so the part that a piezoelectric strain adds is left out.", "The product n³r is largest for about the same light and field as r."]}, "run_times": {"this_property": ["r²SCAN DFPT Raman tensors and χ⁽²⁾ with their ground state (11 atoms, 36 k-points, 80-point k-mesh for the density and further k-points of its own for the field's response): 99 s on 16 vCPUs (Intel Xeon).", "r²SCAN DFPT Γ-point phonons, permittivity and Born charges with their ground state (11 atoms, 64 k-points, further k-points of its own for the field's response): 62 s on 16 vCPUs (Intel Xeon).", "Together these used 43 vCPU-minutes."]}}